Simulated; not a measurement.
{"property": "formation energy and charge levels of a defect in a 2D semiconductor or insulator", "host": "monolayer MoSe₂ (2H)", "formula": "MoSe2", "defect": "an adatom of Co", "symbol": "Co_ad", "series": ["Adatoms on monolayer MoSe₂, with what is put in changing", "Monolayers with Co as an adatom, with the host changing"], "method": "Plane-wave PAW DFT in our DFT code, on a free-standing monolayer that repeats only in its plane, with no symmetry and no vibrations. r²SCAN+rVV10 made 112 rough relaxations in a cell of 48 sites at one k-point, from different sites, remade bonds, random moves and net spins, and from the lowest neutral shapes among 120 relaxations in the learned potential PET-MAD and in another. r²SCAN+rVV10 relaxed the lowest few at each charge in the main cell of 108 sites at Γ, and HSE06, which has no dispersion here, relaxed the lowest few of those, and each charge's shape at the next. r²SCAN+rVV10 also tried HSE06's lowest. rev-vdW-DF2 relaxed only r²SCAN+rVV10's lowest, or failing that HSE06's. Each of these three functionals has its own lattice, which is held. Forces were brought under 0.025 eV/Å. The charges from −2 to +2 were tried. The screened hybrid is a single point on HSE06's structure. It is r²SCAN with a share of exact exchange that follows the sheet's calculated screening, from 6% at short range to 100% at long range. Spin–orbit coupling is only in the values that name it, which are single points with any moment along the normal. Each listed charge's lowest state in the main cell was tested by our DFT code's search for lower electronic states. A charged cell is corrected to a lone defect by our own form of the dielectric-slab correction (after Komsa and others, Phys. Rev. X 4, 031044), with r²SCAN+rVV10's static polarisabilities and the far atoms' potentials.", "lab_check_and_known_error": "This kind missed its lab check for levels, sites and ionisation energies, and passed it for the type of doping. The levels were measured by tunnelling in Mo and W dichalcogenides on substrates, while these sheets are free, and are themselves uncertain by 0.1 to 0.35 eV. With spin–orbit shifts added, HSE06's one-electron levels missed 21 measured depths by 0.30 eV on average (14% of the gap, against a mark of 10%), mostly by being shallower, and ordered 87% of clearly different pairs rightly. Its charge transition levels missed 12 by 0.29 eV (15%), the screened hybrid's by 0.27 (14%), and both ordered only 55% rightly. HSE06 had the measured type of doping in 24 of 26 cases, and the site, shape or spin in 10 of 14, some of them measured on thicker crystals, and two hosts' ionisation energies missed by 3% on average. Before doubtful measurements were set aside those were 25 of 29, 10 of 15 and, for three hosts, 6%. No formation energy was checked against a measurement. In r²SCAN+rVV10, and mostly in Mo and W dichalcogenides, a cell about twice as large moved formation energies and levels by 0.02 eV on average (under 1% of the mean energy or gap), though a shallow carrier's can move by 0.2. In that functional VASP repeated 49 formation energies to 0.02 eV on average (0.7% of their mean size), and 99 levels to under 0.01 eV (0.3% of the gap). In 59 cases from across this kind, a search with three times the starts found an HSE06 state that was over 0.1 eV lower (4% of a typical gap) at 10 of 195 charges, by up to 0.85 eV, though at none in a Mo or W dichalcogenide.", "definitions": "A defect counts as named while its guests stay near their sites and no other atom leaves its own by most of a bond. Other defects of the same atoms, such as swaps, weren't searched in full. Charge transition levels are thermodynamic, between the lowest shapes and spins found at each charge, and include the weakly screened energy of charging a sheet in vacuum. Of the band gaps, only the screened hybrid's and G₀W₀'s have that energy too, so a level just beyond another method's edge (a negative depth) can be inside a free sheet's gap. The screened hybrid's depths can be a few tenths of an eV too large, as its gap is mostly wider than G₀W₀'s and lacks spin–orbit coupling. A substrate or a dielectric would narrow the gap, and make donors and acceptors shallower. A carrier spreads over the cell if its mean weight on the outer half of the atoms is over 60% of that on all. A charge that is only such a carrier isn't counted, and a method that doesn't hold a charge has no value for its levels. A defect that is positive at mid-gap acts as a donor, and one that is negative as an acceptor, while a neutral one may still be a deep trap. There two charges are given where a level lies within 0.1 eV, and a neutral defect's spread carrier counts as given up. The screening length is 2π times the in-plane polarisability. One-electron levels are Kohn–Sham eigenvalues above that method's valence band, aligned by the far atoms with no charge correction. They're among the ten bands on either side of the last filled one, less those that spread over the cell. Without spin or spin–orbit coupling each holds two electrons. HSE06's solid reservoirs have r²SCAN+rVV10's cells, which are scaled to its own minimum unless they hold layers, chains or molecules. In a limit that is rich in one of the host's elements, the monolayer sets the other's, and no further compound is considered. A method in which the monolayer is unstable against its elements has no such limits. Heights count from the bent sheet, and nearest atoms are in Å from the defect's middle, with z along the normal. Moments are Hirshfeld's. A small v is a vacancy.", "notes": ["The functionals differ over magnetic metals, and HSE06 suits them least, so formation energies from metallic Co are less sure, though the levels don't rest on that. In HSE06, r²SCAN+rVV10 and rev-vdW-DF2 that metal has 2.0, 1.7 and 1.6 μB, and a cohesion of 3.2, 4.9 and 5.2 eV an atom.", "Co_ad(0) is counted, in r²SCAN+rVV10 and the runs that start from it, with a net spin of 1 μB and another shape. There: One Co lies 0.98 Å beyond the sheet's outer plane of atoms, in line with a site of Mo along the normal, with 3 Se at 2.21 (×2) and 2.27 Å and 1 Mo at 2.59 Å.", "Co_ad(0) has another spin within 0.05 eV in HSE06, so its spin is undecided.", "Co_ad(-1) is counted, in r²SCAN+rVV10 and the runs that start from it, with a net spin of 0 μB.", "Co_ad(-1) has opposed moments in HSE06, which favours them, so it may be a broken-symmetry stand-in for the true spin state. Its largest moment is 2.1 μB there, and 0.0 in r²SCAN+rVV10.", "At the charge +2, HSE06 didn't hold a further hole at the defect.", "At the charge -2, HSE06 didn't hold a further electron at the defect."], "host_values": {"lattice_constants_Å": {"HSE06": [3.281], "r²SCAN+rVV10": [3.304], "rev-vdW-DF2": [3.304]}, "bonds_in_HSE06_Å": {"Mo–Se": [2.51]}, "band_gap_eV": {"HSE06": 1.98, "screened hybrid": 2.44, "r²SCAN+rVV10": 1.57, "rev-vdW-DF2": 1.49, "r²SCAN+rVV10 with spin–orbit coupling": 1.46, "G₀W₀ from r²SCAN, on HSE06's structure": 2.18}, "valence_band_from_the_vacuum_eV": {"HSE06": -5.72, "screened hybrid": -5.99, "r²SCAN+rVV10": -5.58, "rev-vdW-DF2": -5.53, "r²SCAN+rVV10 with spin–orbit coupling": -5.48}, "static_screening_length_in_r²SCAN+rVV10_Å": 49.5, "carriers_trapped_by_the_perfect_sheet": {"about": "In the same cells and methods, the sheet with no defect was searched for a pair of holes or of electrons that traps itself, from joined atoms and broken bonds, and in HSE06 for a single carrier, from a few distortions. A positive depth means that they are lower trapped than in the band, and a negative one that the state is metastable. No barrier to trapping was calculated, and none of this was checked against a measurement.", "states": [{"carriers": "an electron", "structure_in_HSE06": "No bond is made or broken. The largest moment is 0.53 μB, on Mo.", "transition": "(0/-1)", "below_the_conduction_band_eV": {"HSE06": -0.29, "screened hybrid": -0.07}}]}, "formation_energy_eV_per_formula_unit": {"HSE06": -2.31, "r²SCAN+rVV10": -2.05, "rev-vdW-DF2": -1.85}}, "formation_energy_when_neutral_eV": {"caution": "Some of these results are doubtful; see the notes after them.", "from hcp Co": {"HSE06": 2.32, "r²SCAN+rVV10": 2.89, "rev-vdW-DF2": 2.84}, "notes_on_the_results": {"caution": ["At the charge 0, r²SCAN+rVV10 has another shape or spin than HSE06, and rev-vdW-DF2 starts from that."]}}, "energy_released_as_the_free_neutral_atom_joins_the_sheet_eV": {"HSE06": 0.92, "r²SCAN+rVV10": 2.01, "rev-vdW-DF2": 2.33}, "charge_with_the_Fermi_level_at_mid_gap": {"HSE06": "+1", "screened hybrid": "+1", "r²SCAN+rVV10": "+1 or 0", "rev-vdW-DF2": "0"}, "charges_stable_within_the_gap": {"HSE06": [1, 0], "screened hybrid": [1, 0]}, "charge_transition_levels": [{"transition": "(+1/0)", "caution": "Some of these results are doubtful; see the notes after them.", "from_the_vacuum_eV": {"HSE06": -4.49, "screened hybrid": -4.6, "r²SCAN+rVV10": -4.8, "rev-vdW-DF2": -5.28, "r²SCAN+rVV10 with spin–orbit coupling": -4.8}, "above_the_valence_band_eV": {"HSE06": 1.23, "screened hybrid": 1.39, "r²SCAN+rVV10": 0.78, "rev-vdW-DF2": 0.25, "r²SCAN+rVV10 with spin–orbit coupling": 0.68}, "below_the_conduction_band_eV": {"HSE06": 0.75, "screened hybrid": 1.05, "r²SCAN+rVV10": 0.79, "rev-vdW-DF2": 1.24, "r²SCAN+rVV10 with spin–orbit coupling": 0.78}, "notes_on_the_results": {"caution": ["At the charge 0, r²SCAN+rVV10 has another shape or spin than HSE06, and rev-vdW-DF2 starts from that."]}}, {"transition": "(0/-1)", "caution": "Some of these results are doubtful; see the notes after them.", "from_the_vacuum_eV": {"HSE06": -3.48, "screened hybrid": -3.52, "r²SCAN+rVV10": -3.99, "rev-vdW-DF2": -4.38, "r²SCAN+rVV10 with spin–orbit coupling": -3.98}, "above_the_valence_band_eV": {"HSE06": 2.24, "screened hybrid": 2.46, "r²SCAN+rVV10": 1.59, "rev-vdW-DF2": 1.15, "r²SCAN+rVV10 with spin–orbit coupling": 1.5}, "below_the_conduction_band_eV": {"HSE06": -0.27, "screened hybrid": -0.03, "r²SCAN+rVV10": -0.02, "rev-vdW-DF2": 0.34, "r²SCAN+rVV10 with spin–orbit coupling": -0.04}, "notes_on_the_results": {"caution": ["In HSE06 and the screened hybrid the perfect sheet's own level for trapped electrons is deeper than this one or within 0.2 eV of it, so in this step the defect holds them little better, if at all. At the charge 0, r²SCAN+rVV10 has another shape or spin than HSE06, and rev-vdW-DF2 starts from that. At the charge -1, r²SCAN+rVV10 has another shape or spin than HSE06, and rev-vdW-DF2 starts from that. At the charge -1 the carrier is lower when spread over the cell in HSE06, where a higher state that holds it is counted."]}}], "agreement_of_the_methods": "HSE06, r²SCAN+rVV10 and rev-vdW-DF2 agree on the sign of the formation energy from the elements, and span 0.57 eV, or 20% of the largest. HSE06, screened hybrid, r²SCAN+rVV10 and rev-vdW-DF2 disagree on its charge at mid-gap, though a level lies close to there. From the vacuum, the 4 functionals' (+1/0) levels span 0.79 eV, or 40% of HSE06's gap. From the vacuum, the 4 functionals' (0/-1) levels span 0.90 eV, or 46% of HSE06's gap.", "states": [{"charge": 1, "method": "HSE06", "net_spin_μB": 2, "structure": "One Co lies 1.33 Å beyond the sheet's outer plane of atoms, in line with a site of Mo along the normal, with 3 Se at 2.38 Å and 1 Mo at 2.93 Å.", "largest_moments_μB": ["Co 1.90", "Mo 0.12"], "Bader_charges_e": ["Co +0.59"], "one_electron_levels_in_the_gap_eV": {"HSE06": ["1.74: up, empty, 50% on Mo, 27% on Se, 23% on Co", "1.89: down, empty, 70% on Mo, 21% on Se, 10% on Co"], "r²SCAN+rVV10 with spin–orbit coupling": ["1.19 (×2): empty", "1.23: empty"]}, "charge_correction_eV": 0.81, "nearest_atoms": ["Co 0.00 0.00 3.03", "Se 0.00 1.99 1.71", "Se 1.72 -0.99 1.71", "Se -1.72 -0.99 1.72", "Mo 0.00 0.00 0.09"]}, {"charge": 0, "method": "HSE06", "net_spin_μB": 3, "structure": "One Co lies 1.39 Å beyond the sheet's outer plane of atoms, in line with a site of Mo along the normal, with 3 Se at 2.39 Å and 1 Mo at 3.00 Å.", "largest_moments_μB": ["Co 2.13", "Mo 0.55"], "Bader_charges_e": ["Co +0.44"], "one_electron_levels_in_the_gap_eV": {"HSE06": ["1.38: up, filled, 55% on Mo, 26% on Se, 19% on Co", "0.07: down, filled, 42% on Co, 34% on Mo, 24% on Se"], "r²SCAN+rVV10 with spin–orbit coupling": ["0.06: filled", "0.48: filled", "0.74: filled", "1.36: empty"]}, "nearest_atoms": ["Co 0.00 0.00 3.08", "Se 0.00 1.97 1.72", "Se 1.71 -0.99 1.72", "Se -1.71 -0.99 1.72", "Mo 0.00 0.00 0.08"], "next_states_found": [{"higher_by_eV": {"HSE06": 0.04}, "net_spin_μB": 1, "structure": "One Co lies 1.21 Å beyond the sheet's outer plane of atoms, in line with a site of Mo along the normal, with 3 Se at 2.33 and 2.35 (×2) Å and 1 Mo at 2.80 Å. Its moments are opposed (a broken-symmetry state), so this isn't a true gap between multiplets."}, {"higher_by_eV": {"HSE06": 0.23}, "net_spin_μB": 3, "structure": "One Co lies 1.74 Å beyond the sheet's outer plane of atoms, in a hollow, with 3 Se at 2.55 Å."}]}, {"charge": -1, "method": "HSE06", "net_spin_μB": 2, "structure": "One Co lies 1.27 Å beyond the sheet's outer plane of atoms, in line with a site of Mo along the normal, with 3 Se at 2.34 and 2.36 (×2) Å and 1 Mo at 2.88 Å.", "largest_moments_μB": ["Co 2.08", "Mo -0.51", "Mo 0.41", "Mo 0.26", "Mo -0.19", "Mo -0.11", "Mo 0.07"], "Bader_charges_e": ["Co +0.40"], "one_electron_levels_in_the_gap_eV": {"HSE06": ["0.20: up, filled, 69% on Mo, 28% on Se", "1.60: up, filled, 53% on Mo, 27% on Se, 20% on Co", "0.19: down, filled, 40% on Mo, 35% on Co, 25% on Se", "1.28: down, filled, 65% on Mo, 30% on Se"], "r²SCAN+rVV10 with spin–orbit coupling": ["0.37 (×2): filled", "0.43 (×2): filled", "0.54 (×2): filled", "0.75 (×4): filled"]}, "charge_correction_eV": 0.7, "nearest_atoms": ["Co 0.00 0.00 2.98", "Se 1.77 -1.01 1.83", "Se -1.75 -0.95 1.71", "Se -0.06 1.99 1.71", "Mo 0.11 -0.08 0.11"]}], "lowest_neutral_shapes_of_the_search": [{"method": "r²SCAN+rVV10, roughly, in the small cell", "above_the_lowest_eV": 0.0, "net_spin_μB": 1, "structure": "One Co lies 0.98 Å beyond the sheet's outer plane of atoms, in line with a site of Mo along the normal, with 3 Se at 2.20, 2.22 and 2.26 Å and 1 Mo at 2.60 Å."}, {"method": "r²SCAN+rVV10, roughly, in the small cell", "above_the_lowest_eV": 0.17, "net_spin_μB": 3, "structure": "One Co lies 1.25 Å beyond the sheet's outer plane of atoms, in line with a site of Mo along the normal, with 3 Se at 2.33 Å and 1 Mo at 2.85 Å."}, {"method": "r²SCAN+rVV10, roughly, in the small cell", "above_the_lowest_eV": 0.3, "net_spin_μB": 1, "structure": "One Co lies 0.18 Å beyond the sheet's outer plane of atoms, in a hollow, with 3 Se at 2.16 Å and 3 Mo at 2.65 Å."}, {"method": "r²SCAN+rVV10, roughly, in the small cell", "above_the_lowest_eV": 0.56, "net_spin_μB": 3, "structure": "One Co lies 1.63 Å beyond the sheet's outer plane of atoms, in a hollow, with 3 Se at 2.46 and 2.49 (×2) Å."}], "run_times": ["r²SCAN+rVV10 single point in our DFT code (48 atoms): 16 s on 4 vCPUs (AMD EPYC).", "r²SCAN+rVV10 rough relaxations of the search, up to eight in turn, in our DFT code, 18 runs (49 atoms): 254 to 4,414 s each on 4 vCPUs (AMD EPYC, Intel Xeon).", "relaxations with a learned potential, and not DFT (49 atoms): 7 s on one shared H100.", "relaxations with the learned potential PET-MAD, and not DFT (49 atoms): 160 s on 16 vCPUs (AMD EPYC).", "r²SCAN+rVV10 single point in our DFT code, 5 runs (108 to 109 atoms): 47 to 271 s each on 16 vCPUs (AMD EPYC, Intel Xeon).", "r²SCAN+rVV10 relaxation in our DFT code, 14 runs (109 atoms): 144 to 1,161 s each on 16 vCPUs (AMD EPYC, Intel Xeon).", "HSE06 single point in our DFT code (108 atoms): 18 s on one H200.", "HSE06 relaxation in our DFT code, 12 runs (109 atoms): 12 to 46 s each on one H200.", "HSE06 relaxation in our DFT code (109 atoms): 3,907 s on 16 vCPUs (Intel Xeon).", "HSE06 search for a lower electronic state in our DFT code, 3 runs (109 atoms): 58 to 129 s each on one H200.", "r²SCAN+rVV10 search for a lower electronic state in our DFT code, 3 runs (109 atoms): 435 to 1,085 s each on 16 vCPUs (AMD EPYC, Intel Xeon).", "screened hybrid single point in our DFT code (108 atoms): 43 s on one H200.", "screened hybrid single point with a search for a lower electronic state in our DFT code, 2 runs (109 atoms): 151 to 186 s each on one H200.", "rev-vdW-DF2 single point in our DFT code (108 atoms): 30 s on 16 vCPUs (AMD EPYC).", "rev-vdW-DF2 relaxation with a search for a lower electronic state in our DFT code, 3 runs (109 atoms): 126 to 428 s each on 16 vCPUs (AMD EPYC, Intel Xeon).", "r²SCAN+rVV10 spin–orbit single point in our DFT code (108 atoms): 20 s on one H200.", "r²SCAN+rVV10 spin–orbit single point with a search for a lower electronic state in our DFT code, 2 runs (109 atoms): 42 to 88 s each on one H200.", "screened hybrid single point with a search for a lower electronic state in our DFT code, in which at least one calculation stopped for want of memory (109 atoms): 1,690 s on 16 vCPUs (AMD EPYC).", "screened hybrid single point with a search for a lower electronic state in our DFT code (109 atoms): 9,394 s on 60 vCPUs (Intel Xeon).", "r²SCAN+rVV10 spin–orbit single point with a search for a lower electronic state in our DFT code (109 atoms): 1,281 s on 32 vCPUs (Intel Xeon)."]}